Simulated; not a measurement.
{"formula": "UAu2", "space_group": "P6/mmm", "property": "electric field gradients and quadrupole couplings", "method": {"name": "r²SCAN", "program": "dft", "known_error": "These runs use the DFT code's usual PAW data, as the ground state did."}, "notes": ["The gradients are for atoms at rest. Vzz is the tensor's principal value of largest size. A coupling is the size of eQVzz/h, for the isotope's tabulated quadrupole moment Q (Stone, IAEA, INDC(NDS)-0833, 2021).", "Spin–orbit coupling is left out, which can move the gradients at and beside U and Au. In our tests it moved some heavy elements' by next to nothing, and Bi's in Bi₂Se₃ by over half.", "The gradients are those of the magnetic state, whose order, uneven filling of the orbitals or slight distortion can give a site a gradient or an asymmetry that the structure's symmetry forbids. Where it makes a site's atoms differ, the largest is given. An NQR line leaves out the hyperfine field of that order, which would split it.", "The remaining notes are on the crystal's structure and ground state.", "A measured crystal that otherwise matches it is reported with a distortion to a lower symmetry, which the calculated one lacks.", "A partly filled 5f shell has several states in r²SCAN, and a calculation can end in one that is up to 0.1 eV per atom above the lowest, with another gap and another ranking of the magnetic orders. In our tests, r²SCAN's volumes for metals with moments on uranium ran from 4% too small to 7% too large.", "DFT can miss strong correlation in the 5f bands of uranium, so the real states at the Fermi level may be quite different.", "r²SCAN can give a metal moments that are too large, or that the real one lacks, and can choose the wrong order."], "caution": "The crystal's structure or ground state is in some doubt; see the notes after the results.", "values": {"sites": {"U": {"Vzz_1e21_V_per_m2": null}, "Au": {"Vzz_1e21_V_per_m2": 35.0, "asymmetry": 0.06, "Vzz_axis": "along c", "isotope": "197Au", "quadrupole_coupling_size_MHz": 463, "highest_NQR_line_MHz": 232}}}, "structure": {"cell": {"a": 4.795, "c": 3.152}, "sites": [["U", "1a", 0, 0, 0], ["Au", "2d", "1/3", "2/3", 0.5]], "relaxed_in": "r²SCAN", "starting_structure": "a measured one from the Crystallography Open Database"}, "ground_state": {"method": "r²SCAN", "program": "dft", "energy_above_hull_meV_per_atom": 0, "magnetic_order": "antiferromagnetic"}, "notes_on_the_results": {"notes": ["In 10²¹ V/m², Vzz comes out as +56.8 (asymmetry 0.02) at U. That isn't given as a value, since the f shell may be partly filled, and this calculation can't be relied on for which of its orbitals are filled.", "By Löwdin's projections in the DFT code, Au's d orbitals hold 9.55 electrons, and dxy + dx²−y² − (dxz + dyz)/2 − dz² is −0.06, with z along the axis of Vzz. These counts move charge from anions to cations, so they compare only between sites with like neighbours, and to about 0.03 electron. A positive imbalance makes Vzz more positive, but uneven p orbitals, which aren't counted, often outweigh it.", "The gradient at Au is less sure than the known error says. Those of linear gold(I) were 11 to 38% too small, and those of square-planar gold(III) up to 1.9 mm/s off, most of all where the measured one is near zero.", "The remaining notes are on the crystal's structure and ground state.", "The crystal's relaxation began in space group P-3m1 with 3 atoms in the primitive cell, and ended within 0.03 Å of the higher symmetry of space group P6/mmm.", "The ground state's moments on uranium are the spins alone, without the orbital moments that spin–orbit coupling brings. The real moments on uranium, and their order, may be quite different, and in many such metals they vanish.", "In its magnetic order, a distortion strains the crystal by up to 0.3%, which is averaged out in the structure that is given."]}, "run_times": {"this_property": ["r²SCAN single point with electric field gradients (6 atoms, 3,024 k-points, spin-polarised): 52 s on 16 vCPUs (Intel Xeon).", "r²SCAN single point with electric field gradients on a coarser k-mesh as a check (6 atoms, 1,500 k-points, spin-polarised): 1.7 min on 4 vCPUs (Intel Xeon).", "r²SCAN single point (6 atoms, 640 k-points, spin-polarised): 1.7 min on 4 vCPUs (AMD EPYC).", "Together these used 27 vCPU-minutes."]}}